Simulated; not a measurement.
{"formula": "MnSn3(PO4)4", "space_group": "Pm", "property": "band gap and magnetic moments under pressure", "method": {"name": "r²SCAN+U (U = 1.7 eV on Mn), from cells of slightly less and more volume with the shape and atoms relaxed, at 0 K", "program": "dft", "known_error": "In our tests of r²SCAN on nine mostly stiff crystals without moments, the gap's dE/d ln V was on average 1.0 eV from the measured one and its dE/dP 7 meV per GPa, though a soft crystal's error per GPa can be many times that, and those tests say nothing of a magnet's slopes."}, "notes": ["The slopes leave out spin–orbit coupling, which can change them.", "The remaining notes are on the crystal's structure and ground state.", "In our tests on oxides of divalent Mn or Ni, the gap in r²SCAN with a U was mostly too narrow, by up to 1.8 eV.", "r²SCAN+U can choose the wrong magnetic order, or give one to a crystal that really has none."], "caution": "Some of these results are doubtful; see the notes after them.", "values": {"gap_slope_with_pressure_meV_per_GPa": null, "gap_slope_with_log_volume_eV": null, "least_direct_gap_slope_with_log_volume_eV": null, "log_moment_slope_with_log_volume": null, "hydrostatic_bulk_modulus_GPa": null}, "structure": {"cell": {"a": 5.027, "b": 6.075, "c": 10.253, "beta": 89.97}, "sites": [["Mn", "1a", 0.0213, 0, -0.0004], ["Sn", "1a", 0.3587, 0, 0.4864], ["Sn", "1b", 0.5253, 0.5, 0.0615], ["Sn", "1b", 0.8657, 0.5, 0.5604], ["P", "1a", 0.5523, 0, 0.1876], ["P", "1a", 0.7713, 0, 0.6761], ["P", "1b", 0.0967, 0.5, 0.8861], ["P", "1b", 0.3445, 0.5, 0.3522], ["O", "1a", 0.0462, 0, 0.6095], ["O", "1a", 0.2576, 0, 0.1679], ["O", "1a", 0.6222, 0, 0.3351], ["O", "1a", 0.7992, 0, 0.8209], ["O", "1b", 0.1446, 0.5, 0.7433], ["O", "1b", 0.2606, 0.5, 0.208], ["O", "1b", 0.6413, 0.5, 0.3644], ["O", "1b", 0.7955, 0.5, 0.9175], ["O", "2c", 0.24, 0.3037, 0.9573], ["O", "2c", 0.2113, 0.2967, 0.42], ["O", "2c", 0.5975, 0.192, 0.616], ["O", "2c", 0.6952, 0.2004, 0.1195]], "relaxed_in": "r²SCAN+U (U = 1.7 eV on Mn)", "starting_structure": "a calculated one from the Alexandria database"}, "ground_state": {"method": "r²SCAN+U", "program": "dft", "energy_above_hull_meV_per_atom": 100, "band_gap_eV": 1.4, "band_gap_with_spin_orbit_eV": 1.4, "magnetic_order": "antiferromagnetic"}, "notes_on_the_results": {"notes": ["Under pressure the structure rearranges, with atoms moving by up to 0.15 Å, so the numbers that follow may be far off, and don't count as results. With 2% less and more volume (steps of 0.02 in ln V), and the shape and atoms relaxed, in the same magnetic order, the pressure changes by +0.66 and −0.40 GPa, which is a bulk modulus of 26.4 GPa. Each 1% of volume changes a by 0.21%, b by 0.07% and c by 0.71%, and the angles too. The r²SCAN+U gap changes by −43 meV when squeezed and by +47 meV when stretched, so dE/d ln V is 2.25 eV and dE/dP is −85.2 meV per GPa. The least direct gap changes by −42 meV when squeezed and by +45 meV when stretched, so its dE/d ln V is 2.19 eV and its dE/dP is −82.7 meV per GPa. The integral of the spin density's size, which is 0.21 μB per atom, changes by −0.01% when squeezed and by 0.00% when stretched, so d ln m/d ln V is 0.00.", "Its elastic constants didn't settle whether the structure is mechanically stable, and these results are for it with its symmetry kept."]}, "run_times": {"this_property": ["r²SCAN+U relaxation in a fixed cell, 9 runs (48 atoms, 63 k-points, spin-polarised): from 3.0 min (6 steps) to 11 min (9 steps) on 16 vCPUs (Intel Xeon), summing to 58 min.", "r²SCAN+U single point with band energies, 3 runs (48 atoms, 63 k-points, spin-polarised): from 69 s (bands at 32 k-points) to 2.5 min (bands at 31 k-points) on 16 vCPUs (Intel Xeon), summing to 5.6 min.", "Together these used 17 vCPU-hours."]}}